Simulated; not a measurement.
{"formula": "Al2Ge2O7", "space_group": "C2/c", "property": "spin–orbit splittings at the band edges", "method": {"name": "r²SCAN with spin–orbit coupling", "program": "dft", "known_error": "In our tests on 11 semiconductors with no atom heavier than tellurium, r²SCAN's split-off energies were typically 5% under the measured ones (in Carrier and Wei, arXiv:cond-mat/0403409), while its gaps are usually too narrow, and its spin splittings have had only one test against measurement (Sakano et al., arXiv:1205.3005)."}, "notes": ["The bands, and so the gap, were made self-consistent with spin–orbit coupling, with no atom moved.", "The crystal has an inversion, which with time reversal keeps every level twofold, so no band's spins are split.", "The remaining notes are on the crystal's structure and ground state.", "The gap in r²SCAN is typically 20 to 30% too narrow, by our tests."], "values": {"r²SCAN_gap_without_the_coupling_eV": 4.44, "r²SCAN_gap_with_the_coupling_eV": 4.44, "valence_top_at": "Γ", "conduction_bottom_at": "Γ", "valence_spin_splitting_meV": 0, "valence_spin_splitting_coefficient_α_eV_Å": 0, "conduction_spin_splitting_meV": 0, "conduction_spin_splitting_coefficient_α_eV_Å": 0}, "structure": {"cell": {"a": 7.159, "b": 7.741, "c": 9.715, "beta": 110.49}, "sites": [["Al", "8f", 0.1707, 0.0769, 0.4788], ["Ge", "8f", 0.2407, 0.2517, 0.7946], ["O", "4e", 0, 0.6659, 0.25], ["O", "8f", 0.1008, 0.0831, 0.1026], ["O", "8f", 0.2111, 0.2723, 0.3714], ["O", "8f", 0.2133, 0.4313, 0.1014]], "relaxed_in": "r²SCAN", "starting_structure": "a measured one from the Crystallography Open Database"}, "ground_state": {"method": "r²SCAN", "program": "dft", "energy_above_hull_meV_per_atom": 28, "magnetic_order": "none"}, "notes_on_the_results": {"notes": ["Without the coupling, neither edge is a threefold level that lies clear of the other bands, so no split-off energy is given."]}, "run_times": {"this_property": ["r²SCAN+SOC single point with band energies (22 atoms, 45 k-points, with a search for the band edges): 4.1 min on 16 vCPUs (AMD EPYC)."]}}